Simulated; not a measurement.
{"formula": "CrSiF6", "space_group": "P-1", "property": "magnetic ground state among collinear orders", "method": {"name": "r²SCAN+U (U = 1 eV on Cr)", "program": "dft", "known_error": "On oxides and halides with a U in our tests, it told rightly whether a magnet has a net moment or is an antiferromagnet in 158 of 184, missed measured ordered moments by 0.3 μB on average, and gave an order to 10 of 11 that really have none. Its competing phases and elements may have used one too. Put on one zero, their energies agreed within 0.13 meV per atom in nine of ten, but about one magnetic run in fifty ended in another state."}, "notes": ["The moments are spins alone, and a site's is that within a sphere whose radius is about 0.4 of its atom's shortest bond.", "In our tests on five chlorides and bromides, the gap in r²SCAN with a U was up to 1.5 eV too narrow. We have tested no fluoride, whose gap may be several eV too narrow."], "caution": "Some of these results are doubtful; see the notes after them.", "structure": {"cell": {"a": 4.834, "b": 5.013, "c": 5.143, "alpha": 63.45, "beta": 89.63, "gamma": 61.05}, "sites": [["Cr", "1a", 0, 0, 0], ["Si", "1f", 0.5, 0, 0.5], ["F", "2i", 0.1585, 0.1215, 0.2668], ["F", "2i", 0.2664, 0.1283, 0.7222], ["F", "2i", 0.4265, 0.4043, 0.2934]], "relaxed_in": "r²SCAN+U (U = 1 eV on Cr)", "starting_structure": "a calculated one from the Alexandria database"}, "values": {"magnetic_order": "ferromagnetic", "kind_of_order_is_decided_in_this_method": false, "net_moment_μB_per_formula_unit": 4.0, "magnetisation_T": 0.5, "site_moments_μB": {"Cr": 3.19}, "list_of_orders": [{"order": "parallel spins", "energy_meV_per_magnetic_atom": 0}, {"order": "spins opposed in all of the Cr–Cr pairs at 4.83 Å, half at 5.01 Å, none at 5.14 Å and none at 5.34 Å", "energy_meV_per_magnetic_atom": 0.3}, {"order": "spins opposed in all of the Cr–Cr pairs at 4.83 Å, half at 5.01 Å, none at 5.14 Å and all at 5.34 Å", "energy_meV_per_magnetic_atom": 0.3}, {"order": "spins opposed in none of the Cr–Cr pairs at 4.83 Å, all at 5.01 Å, all at 5.14 Å and none at 5.34 Å", "energy_meV_per_magnetic_atom": 0.3}]}, "ground_state": {"method": "r²SCAN+U", "program": "dft", "energy_above_hull_meV_per_atom": 0}, "notes_on_the_results": {"notes": ["By their coarse meshes of k-points, the list's energies can be several meV off.", "The lowest orders that were compared lie within 1 meV per magnetic atom of each other, so in this method the crystal would order only below about 10 K, if at all, unless other pairs of spins couple more strongly.", "The lowest calculated mixture of competing phases rests on the fitted energy of Cr, with which that metal's compounds are usually off by 0.1 eV for each of its atoms, and seldom by over 0.3. Alloys and other metal-rich compounds of Cr are left out in r²SCAN+U, and one of them might lower the mixture.", "The magnetic order is undecided, since the lowest states are too close to rank with confidence. One of them has opposed spins and no net moment, and the values are for another.", "This is the lowest state found from eight collinear starts. The list's distances and energies, per Cr, are from rougher runs with fewer k-points, on the structure relaxed from parallel spins. With the full k-points, and relaxed only where that promised a gain, the best other state lies 0.3 meV per Cr higher. The gap depends on the order: in r²SCAN+U and on the same k-points, another state, with opposed spins and no net moment, has a gap that is 0.07 eV wider. In the rougher runs, an opposed order at +0.6 meV per Cr has a gap in r²SCAN+U that is 0.13 eV wider than parallel spins'. The list leaves out further states, from +0.4 up.", "The electrons with a U may settle in several states, and this is the lowest that a search found in this cell."]}}